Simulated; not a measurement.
{"formula": "Y2ScCBi", "space_group": "P4/mmm", "property": "electric field gradients and quadrupole couplings", "method": {"name": "r²SCAN", "program": "dft", "known_error": "In our tests on 74 crystals, none a known magnet or with a U, 83 quadrupole couplings lay typically 10% from the measured ones, but small ones can be far off, and in four salts with nearly degenerate d orbitals Fe's Mössbauer splittings were mostly 1.6 to 3 times too large."}, "notes": ["The gradients are for atoms at rest. Vzz is the tensor's principal value of largest size. A coupling is the size of eQVzz/h, for the isotope's tabulated quadrupole moment Q (Stone, IAEA, INDC(NDS)-0833, 2021, and for Bi arXiv:2503.19488). The gradients are calculated with harder PAW data than usual, which can change the gradients at elements other than Bi by about a tenth.", "Spin–orbit coupling is left out, which can move the gradients at and beside Bi. In our tests it moved some heavy elements' by next to nothing, and Bi's in Bi₂Se₃ by over half.", "The gradients are those of the magnetic state, whose order, uneven filling of the orbitals or slight distortion can give a site a gradient or an asymmetry that the structure's symmetry forbids. Where it makes a site's atoms differ, the largest is given. An NQR line leaves out the hyperfine field of that order, which would split it."], "caution": "Some of these results are doubtful; see the notes after them.", "structure": {"cell": {"a": 4.928, "c": 4.577}, "sites": [["Y", "2e", 0, 0.5, 0.5], ["Sc", "1a", 0, 0, 0], ["C", "1b", 0, 0, 0.5], ["Bi", "1c", 0.5, 0.5, 0]], "relaxed_in": "r²SCAN", "starting_structure": "a calculated one from the Alexandria database"}, "values": {"sites": {"Y": {"Vzz_1e21_V_per_m2": -23.3, "asymmetry": 0.02}, "Sc": {"Vzz_1e21_V_per_m2": -13.3, "asymmetry": 0.0, "isotope": "45Sc", "quadrupole_coupling_size_MHz": 70.9, "highest_NQR_line_MHz": 15.2}, "C": {"Vzz_1e21_V_per_m2": -0.27, "asymmetry": 0.0}, "Bi": {"Vzz_1e21_V_per_m2": -18.7, "asymmetry": 0.0, "Vzz_axis": "along c", "isotope": "209Bi", "quadrupole_coupling_size_MHz": 191, "highest_NQR_line_MHz": 31.8}}}, "ground_state": {"method": "r²SCAN", "program": "dft", "energy_above_hull_meV_per_atom": 71, "magnetic_order": "antiferromagnetic", "kind_of_order_is_decided_in_this_method": false}, "notes_on_the_results": {"notes": ["By Löwdin's projections, Bi's p orbital along the axis of Vzz holds 1.29 electrons, and the two across it 1.27 each on average. These counts move charge from anions to cations, so they compare only between sites with like neighbours, and to about 0.03 electron. In our tests an imbalance of under 0.2 electron followed the gradient poorly.", "At Y, Sc and C, a coarser mesh of k-points may change the gradient by up to a quarter, or by 0.04 × 10²¹ V/m² where it is small.", "The remaining notes are on the crystal's structure and ground state.", "The magnetic order is undecided, since the lowest states are too close to rank with confidence. Only some starts reach its moments, and DFT often gives such a metal moments that the real one lacks, so this one's may not be real."]}, "run_times": {"this_property": ["r²SCAN single point with electric field gradients, 2 runs (10 atoms, spin-polarised, 800 eV cutoff): 74 s (10×10×10 k-mesh) and 2.0 min (12×12×12 k-mesh) on 16 vCPUs (AMD EPYC).", "r²SCAN single point (10 atoms, 384 k-points, spin-polarised): 18 s on 16 vCPUs (AMD EPYC).", "Together these used 57 vCPU-minutes."]}}